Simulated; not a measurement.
{"formula": "LiInP2O7", "space_group": "P2_1", "property": "orbital make-up of the electronic states", "method": {"name": "r²SCAN, with Löwdin's projections of the states", "program": "our DFT code", "known_error": "In our tests on 61 crystals, our DFT code and VASP agreed within 0.05 eV on a centre and 1 point on a share nine times in ten, but another choice of orbitals often changes a share by 10 to 60% of itself, and typically moves a centre by 0.1 eV, or by 0.3 for an early metal's d and 0.7 for a metal's p."}, "notes": ["Our DFT code projects the states on free atoms' orbitals, made orthogonal by Löwdin's method, and our own script averages over energy, so counts and shares are approximate.", "A shell's centre is the mean energy of the middle 80% of its filled states, over all its element's atoms, and its marks are the means around their 10% and 90% points. Its count includes its share of the bonds, so a formally empty shell has one too.", "What a shell has below the lowest energy that is counted, as in the 2s bands of N, O and F, is left out, so its count can be short.", "Energies are from the valence-band top, and states are counted down to −12 eV, or −17 for In 5s. A shell may have gaps between its marks, so its centre is a mean and needn't be a level. Weight in a distant band can pull a mark far out, and the centre too.", "The shares of the highest filled and the lowest empty state are means over any states that are degenerate with them. Those within 0.3 eV can differ, since a flatter band nearby can outweigh that state.", "These states are calculated without spin–orbit coupling, which would split In 5p.", "The remaining notes are on the crystal's structure and ground state.", "The gap in r²SCAN is typically 20 to 30% too narrow, by our tests."], "caution": "Some of these results are doubtful; see the notes after them.", "structure": {"cell": {"a": 4.915, "b": 8.461, "c": 7.098, "beta": 109.65}, "sites": [["Li", "2a", 0.1883, 0, 0.1676], ["In", "2a", 0.2165, 0.3579, 0.2326], ["P", "2a", 0.2012, 0.0706, 0.5776], ["P", "2a", 0.4039, 0.6771, 0.0314], ["O", "2a", 0.0682, 0.5444, 0.3697], ["O", "2a", 0.1377, 0.1524, 0.3766], ["O", "2a", 0.2101, 0.8226, 0.9934], ["O", "2a", 0.2336, 0.5234, 0.0047], ["O", "2a", 0.3658, 0.9183, 0.5802], ["O", "2a", 0.3915, 0.1751, 0.0885], ["O", "2a", 0.4051, 0.1939, 0.7365]], "relaxed_in": "r²SCAN", "starting_structure": "a calculated one from the Materials Project"}, "values": {"filled_shells": {"In 5s": {"electrons_per_atom": 0.5, "centre_eV": -6.14, "lower_mark_eV": -8.0, "upper_mark_eV": -2.5}, "In 5p": {"electrons_per_atom": 0.7, "centre_eV": -4.52, "lower_mark_eV": -6.8, "upper_mark_eV": -1.7}, "P 3p": {"electrons_per_atom": 1.1, "centre_eV": -5.01, "lower_mark_eV": -8.5, "upper_mark_eV": -2.3}, "O 2p": {"electrons_per_atom": 5.0, "centre_eV": -2.59, "lower_mark_eV": -6.3, "upper_mark_eV": -0.4}}, "shares_within_0.3_eV_of_the_valence_band_top_percent": {"O 2p": 98, "the rest": 2}, "shares_within_0.3_eV_of_the_conduction_band_bottom_percent": {"In 5s": 37, "O 2p": 9, "In 5p": 1, "P 3p": 1, "the rest": 52}, "shares_of_the_highest_filled_state_percent": {"O 2p": 98, "In 5p": 1, "the rest": 1}, "shares_of_the_lowest_empty_state_percent": {"In 5s": 36, "O 2p": 7, "P 3p": 1, "the rest": 56}}, "ground_state": {"method": "r²SCAN", "program": "our DFT code", "energy_above_hull_meV_per_atom": 0, "magnetic_order": "none"}, "notes_on_the_results": {"notes": ["The rest of the states lies in shells that aren't named, such as most elements' outer s, or in no orbital, as between the atoms. At the conduction-band bottom it is so large that the named shells are a poor description. Most metals' empty p shells aren't projected on, so their neighbours' counts and shares take in part of that weight."]}, "run_times": {"this_property": ["Our DFT code, r²SCAN single point with density of states (22 atoms, 72 k-points, 756-point k-mesh for the density of states): 70 s on 16 vCPUs (AMD EPYC)."]}}